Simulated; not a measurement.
{"formula": "Ba3CaPa2N6", "space_group": "C2/m", "property": "band gap", "method": {"name": "HSE06, without phonons or spin–orbit coupling, but for the values that name the coupling", "program": "dft", "known_error": "In our three tests on gaps that end in an empty f level, HSE06 without spin–orbit coupling lay 0 to 1.1 eV above the measured optical gap."}, "notes": ["The change that spin–orbit coupling makes to the gap is from HSE06 made self-consistent with it.", "Coordinates of k are in the reciprocal axes of the conventional cell.", "The remaining notes are on the crystal's structure and ground state.", "Few compounds of Pa have been made, so a missing competing phase is likelier than usual.", "The ground state's two gaps alone don't show whether spin–orbit coupling has inverted the bands."], "structure": {"cell": {"a": 16.408, "b": 3.691, "c": 7.594, "beta": 106.99}, "sites": [["Ba", "2a", 0, 0, 0], ["Ba", "4i", 0.3413, 0, 0.6688], ["Ca", "2c", 0, 0, 0.5], ["Pa", "4i", 0.3329, 0, 0.1747], ["N", "4i", 0.169, 0, 0.6242], ["N", "4i", 0.1853, 0, 0.0432], ["N", "4i", 0.4704, 0, 0.2495]], "relaxed_in": "r²SCAN", "starting_structure": "a calculated one from the Alexandria database"}, "values": {"band_gap_eV": 0.99, "gap_type": "direct", "valence_top_at": "zone-boundary point k = (1, 0, 0)", "conduction_bottom_at": "zone-boundary point k = (1, 0, 0)", "least_direct_gap_eV": 0.99, "band_gap_with_spin_orbit_eV": 0.82, "least_direct_gap_with_spin_orbit_eV": 0.82}, "ground_state": {"method": "r²SCAN", "program": "dft", "energy_above_hull_meV_per_atom": 27, "band_gap_eV": 0.29, "band_gap_with_spin_orbit_eV": 0.15, "magnetic_order": "none"}, "run_times": {"this_property": ["HSE06 single point with band energies, 6 runs (12 atoms): from 56 s (36 k-points, bands at 2 k-points) to 3.0 min (48 k-points, bands at 5 k-points) on 16 vCPUs (Intel Xeon), summing to 12 min.", "HSE06 single point, 3 runs (12 atoms): from 38 s (36 k-points) to 2.1 min (80 k-points) on 16 vCPUs (Intel Xeon), summing to 4.0 min.", "HSE06+SOC single point (12 atoms, 48 k-points): 8.7 min on 16 vCPUs (Intel Xeon).", "HSE06+SOC single point with band energies (12 atoms, 48 k-points, bands at 5 k-points): 63 min on 16 vCPUs (Intel Xeon).", "Together these used 23 vCPU-hours."]}}